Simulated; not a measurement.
{"film": "amorphous In–Ga–Zn oxide (In:Ga:Zn = 3:2:1)", "defect": "one added F", "series": "Added F atoms in amorphous In–Ga–Zn oxide (In:Ga:Zn = 3:2:1), from site to site", "method": "Plane-wave PAW DFT in our DFT code, at the one k-point (¼, ¼, ¼) and at the film's own fixed lattice. r²SCAN found the structures, with the middle of a smooth cutoff at 330 eV in the searches and then at 540 eV. HSE06, DD-PBE0 and HISS are single points at those structures, at 510 eV. DD-PBE0 has 1/ε∞ = 0.267 of exact exchange, by the film's calculated ε∞, and HISS is a double range-separated hybrid. An even number of electrons was relaxed without spin, and then tested for a lower magnetic state in r²SCAN, but not in the hybrids. \"HSE06, relaxed\" is no single point, but has each structure converged again in HSE06. At each charge DFT relaxed starting structures about the site. Where a first round of those gave a form of the wanted sort, with an even number of electrons, a learned potential proposed more. The lowest form of that sort was taken, which needn't be the lowest in the cell. Where hops were searched, it then settled, step by step, into any lower minimum that it reaches with its charge kept, either over less than 0.2 eV or, if that minimum is no hop away, by a way no higher than its lowest hop. The film wasn't annealed about it. Only the ion F⁻ was searched, between the film's atoms or in the place of an O that it pushes out. The first starts lay within about 3.5 Å of the chosen O, and were followed wherever they relaxed to. A formation energy has the Fermi level at the same method's conduction edge, counts F from ½F₂ at rest, and has Kumagai and Oba's correction for a charge's images. The edges are from a 2×2×2 mesh through Γ. Electrons that spread over more than a quarter of the atoms are the band's, and give no value. Atoms' charges and spins, lengths and harmonic wavenumbers are r²SCAN's, the last with all but the defect's own atoms held. A free energy adds the ideal gases, those atoms' modes and an O₂'s spin states, less the chosen O's three modes for each O of the film that those atoms include or replace, and no other change in the film's vibrations or edges. To see whether the glass itself had relaxed, each of r²SCAN's forms was undone and relaxed, which can miss a gain. A form one hop away wasn't, and may include one. It's the end of a hop that was recorded, and others may end lower. In, Ga and Zn count as bonded to O, F or N within 2.65, 2.35 and 2.5 Å, and to Cl within 0.35 more. Two anions are bonded within 2.1 Å, or 2.3 with Cl. A metal's count of O leaves out an added O₂. Its bond to O is broken or made if it passes that length by 0.15 Å on both sides. Coordinates are in Å from the middle of the defect's anions, or from the O that has most of a lone hole, as are a form's distances to the chosen site and to other forms. The film's change leaves out any atom that is added or taken out, with its bonds.", "film's_making": "The film is modelled by 8 cubic, periodic and stoichiometric cells of 174 atoms, with no surface and no hydrogen of their own. A learned potential cooled each from a melt, at 10 K/ps from 1,900 to 700 K, at no pressure. r²SCAN relaxed the cells to zero pressure, though a cube keeps a shear stress of about 1 GPa, and aged them: it put a vacancy (neutral, and +2) or a proton at each O, or a hydride beside each metal atom, relaxed, undid that and relaxed again, and kept any form that was over 0.04 eV lower with no O–O or metal–metal bond. A wider search can still find lower ones. A sputtered or ALD film isn't made so, and its structure may differ.", "known_errors": "At 30 sites of ten such defects in three compositions, r²SCAN's search was repeated with up to twice the starts and other random shakes. Of their 55 forms, 51 kept their energy within 0.05 eV. The other four differed by 0.3 to 0.5 eV (20 to 35% of r²SCAN's mean gap), two each way, so a search can miss a lower form. In cells four times as large, relaxed again in r²SCAN at the lower cutoff and with no new search, 55 formation energies moved by 0.13 eV, and 39 levels by 0.12 (root mean squares; both about 9% of that gap). Those of charged added O, of two holes and of two trapped electrons moved by up to 0.5. At the same structures, 16 r²SCAN levels differed in VASP by 0.04 eV, and 47 formation energies by 0.08 (root mean squares; 3 and 6% of that gap).", "lab_check": "No energy or level of this defect in an amorphous film was compared with a measurement, so those and their trends with composition are unchecked. In crystals, the enthalpies of making ZnF₂ and GaF₃ from their metals' oxides and F₂, with O₂ given off, were compared with measured ones, at 298 K and with r²SCAN's harmonic modes. HSE06's were 2.5% off (0.05 eV for each F; a root mean square), within our bar of 0.2 eV, r²SCAN's and DD-PBE0's 3%, and HISS's 6%. HSE06's gap of amorphous InGaZnO₄ is 21% under measured ones, and DD-PBE0's and HISS's are 8 to 9% over.", "cell": {"atoms": "In36 Ga24 Zn12 O102", "side_Å": 13.08, "film's_density_g/cm³": 6.15}, "site": "cell 2, site 82, an O that was chosen at random, apart from its cell's others", "cell's_gap_eV": {"r²SCAN": 1.1, "HSE06": 2.18, "DD-PBE0": 3.04, "HISS": 3.07, "HSE06, relaxed": 2.29}, "calculated_static_permittivity_in_the_correction": 14.0, "charges": [{"charge": "−1", "starting_structures": "45", "it_is": "a fluoride ion", "its_anions": [{"atom": "F", "its_metals_(and_how_many_O_each_has)": "In at 2.05 Å (5 O), Zn at 2.12 Å (4 O)", "Bader_charge_e": -0.76}], "from_the_chosen_site_Å": 4.52, "film's_change": {"furthest_move": "O by 0.93 Å", "move_over_0.5_Å": "2 O", "bonds_broken": "2 In–O", "bonds_made": "1 In–O and 1 Zn–O"}, "atoms_within_3.5_Å_xyz": "F 0.00 0.00 0.00; In 0.57 -0.69 1.85; Zn -2.07 -0.40 0.14; O -1.56 -0.19 2.10; O 2.43 0.29 1.41; O 1.79 0.05 -2.26; O -1.70 -2.13 -1.03; O -2.45 0.62 -1.46; O 0.60 -2.84 0.71; Zn 2.95 0.29 -0.62; Ga -0.32 -3.29 -0.88", "its_own_atoms'_wavenumbers_cm⁻¹": [430, 274, 136], "formation_energy_eV": {"r²SCAN": -2.67, "HSE06": -2.63, "DD-PBE0": -3.03, "HISS": -3.31, "HSE06, relaxed": -2.66}, "of_which_the_images'_correction_in_r²SCAN_eV": 0.07, "to_add_for_a_free_energy_eV": {"against": "1 bar of F₂", "100 °C": 0.32}}], "note_on_the_runs": "A run of rough relaxations has up to four, with the time of all and the steps of the longest.", "run_times": ["rough r²SCAN relaxations of a search, in our DFT code, 13 runs (174 to 175 atoms): 200 to 1,748 s each on 4 vCPUs (AMD EPYC, Intel Xeon).", "relaxations with a learned potential, and not DFT (175 atoms): 7 s on one shared H100.", "r²SCAN relaxation and single point, in our DFT code, 2 runs (174 to 175 atoms): 163 to 208 s each on 8 vCPUs (AMD EPYC).", "single points in HSE06, DD-PBE0, HISS, with the search for lower states, in our DFT code (175 atoms): 41 s on one H100.", "HSE06 relaxation and single point, in our DFT code (175 atoms): 25 s on one H100.", "r²SCAN force constants by finite differences, in our DFT code, 2 runs (174 to 175 atoms): 191 to 219 s each on 8 vCPUs (AMD EPYC).", "the molecule F₂ in each method, with its modes, in our DFT code (2 atoms): 270 s on 8 vCPUs (AMD EPYC).", "rough r²SCAN relaxations of a search, in our DFT code (174 atoms): 60 s on 8 vCPUs (AMD EPYC).", "single points in HSE06, DD-PBE0, HISS, with the search for lower states, in our DFT code (174 atoms): 42 s on one H200.", "HSE06 relaxation and single point, in our DFT code (174 atoms): 20 s on one H200.", "single points in r²SCAN, HSE06, DD-PBE0, HISS, with the search for lower states, in our DFT code (174 atoms): 122 s on one H200.", "single points in HSE06, with the search for lower states, in our DFT code (174 atoms): 36 s on one H200."]}